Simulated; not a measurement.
{"formula": "Zn0.633Cr0.367Te", "space_group": "F-43m", "property": "random alloy", "of": {"alloy": "Zn1-xCrxTe", "x": 0.367}, "method": {"name": "r²SCAN+rVV10 on a special quasirandom cell of 60 atoms, at 0 K and without the entropy of mixing", "program": "The DFT code, and icet 4.0 for the arrangement", "known_error": "We have no test on such alloys, and in our tests on eight alloys of two metals, the mixing energy missed the measured or fitted one by 17 meV per atom on average, and by 48 in Cu–Au."}, "notes": ["The cell's spins were started in the ferromagnetic order that was found for CrTe. No other start was tried, so a lower state may exist, and a real alloy's spins may be disordered. The mixing energy is taken from each end member's own lowest state, which for ZnTe has no moments.", "In our tests on metals, r²SCAN made strong magnets' moments 14% too large on average, and gave moments to many that have no magnetic order, which can also shift a mixing energy.", "Without a U, r²SCAN's gap in a compound with moments on an open d shell can be several times too narrow, or missing.", "The distances are means over each shared site's 4 nearest atoms.", "The formation energy is relative to hcp Zn, antiferromagnetic bcc Cr and trigonal Te."], "caution": "Some of these results are doubtful; see the notes after them.", "structure": {"cell": {"a": 6.127}, "sites": [[{"Zn": 0.633, "Cr": 0.367}, "4a", 0, 0, 0], ["Te", "4c", 0.25, 0.25, 0.25]], "relaxed_in": "r²SCAN+rVV10", "starting_structure": "one between the relaxed ZnTe and CrTe, both begun in the structure of ZnTe, which is a measured one from the Crystallography Open Database"}, "values": {"mixing_energy_meV_per_atom": 35.4, "interaction_parameter_eV_per_shared_site": 0.305, "formation_energy_eV_per_atom": -0.362, "net_spin_moment_μB_per_atom": 0.73, "mean_sizes_of_spin_moments_in_atomic_spheres_μB": {"Cr": 3.66, "Te": 0.07}, "density_g_per_cm3": 5.43, "volume_Å3_per_atom": 28.74, "volume_above_vegards_law_percent": -0.1, "mean_nearest_neighbour_distances_Å": {"Zn–Te": 2.64, "Cr–Te": 2.69}}, "ground_state": {"method": "r²SCAN+rVV10", "program": "dft", "energy_above_hull_meV_per_atom": 123}, "notes_on_the_results": {"notes": ["The cell has no gap in r²SCAN+rVV10, so HSE06 wasn't run.", "By a learned potential, CrTe would distort in this structure and gain 4 meV per atom. Its energy and volume leave that out, while the alloy's cell was free to distort, so the mixing energy may be too low, and the departure from Vegard's law may be the distortion's.", "Among measured and predicted phases the hull is of ZnTe (F-43m), Cr3Te4 (C2/m) and Cr, and lies 88 meV per atom below the end members in this structure, from which the mixing energy is taken.", "The mixing energy takes the end members on the cell's own k-points, and would be 35.2 meV per atom with them on their usual meshes. In our tests on small cells of metals, the k-points left errors of up to 4 meV per atom in the mixing energy.", "The structure is the supercell's average, in ZnTe's symmetry, and the atoms lie up to 0.19 Å from its sites. A learned potential took the relaxation's first steps, and DFT finished it."]}, "run_times": {"this_property": ["The learned potential PET-MAD, first guess at the structure, which DFT may not use (2 atoms): 14 s on 4 vCPUs (Intel Xeon).", "r²SCAN+rVV10 single point, 3 runs (2 atoms): from 3 s (6×6×6 k-mesh, spin-polarised) to 3 s (5×5×5 k-mesh) on 4 vCPUs, summing to 9 s.", "r²SCAN+rVV10 relaxation (2 atoms, 6×6×6 k-mesh, 4 steps): 3 s on 4 vCPUs (AMD EPYC 9R45).", "r²SCAN+rVV10 single point with band energies, 2 runs (2 atoms, 6×6×6 k-mesh): 3 s (bands at 45 k-points) and 3 s (bands at 9 k-points) on 4 vCPUs (Intel Xeon 6975P-C).", "r²SCAN+rVV10+SOC single point with band energies, 2 runs (2 atoms, 5×5×5 k-mesh): 3 s (with a search for the band edges over many further k-points) and 4 s (bands at 8 k-points) on 4 vCPUs.", "The learned potential PET-OMat, first guess at the structure, which DFT may not use (2 atoms): 8 s on 4 vCPUs (AMD EPYC).", "r²SCAN+rVV10 single point, 7 runs: from 6 s (2 atoms, 6×6×6 k-mesh, spin-polarised) to 77 s (2 atoms, 1,920 k-points, spin-polarised) on 4 vCPUs (Intel Xeon), summing to 2.9 min.", "r²SCAN+rVV10 single point, 3 runs (spin-polarised): from 5 s (8 atoms, 256 k-points, light settings) to 11 min (60 atoms, 4×4×4 k-mesh) on 16 vCPUs (Intel Xeon), summing to 11 min.", "r²SCAN+rVV10 relaxation (2 atoms, 12×12×12 k-mesh, spin-polarised, 4 steps): 16 s on 4 vCPUs (Intel Xeon).", "r²SCAN+rVV10 relaxation, 6 runs (spin-polarised): from 3 s (2 atoms, 15×15×15 k-mesh, 3 steps) to 17 min (60 atoms, 3×3×3 k-mesh, 7 steps) on 16 vCPUs, summing to 18 min.", "r²SCAN+rVV10 single point with band energies, 3 runs (2 atoms, 15×15×15 k-mesh, spin-polarised): from 21 s (bands at 17 k-points) to 27 s (bands at 132 k-points) on 4 vCPUs (Intel Xeon), summing to 70 s.", "The learned potential PET-OMat, relaxations of the shaken end members, with the choice of their supercell (60 atoms): 2.0 min on 4 vCPUs (AMD EPYC).", "icet and the learned potential PET-OMat, search for a special quasirandom structure, and its relaxation to start DFT from (60 atoms): 20 s on 4 vCPUs (AMD EPYC).", "Together these used 8.4 vCPU-hours.", "Of these, the runs added for a random alloy's supercell (methods run: a learned potential, r²SCAN+rVV10) used 8.4 vCPU-hours.", "A calculation may also rest on runs that weren't added for it.", "Its runs, timed or not, include those on its pure end members."]}}